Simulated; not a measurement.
{"material": "amorphous Si₈₆Zr₁₄ oxynitride with 55% N", "family": "silicate glasses and oxynitrides", "design": {"base": "Si", "second": "Zr", "second_percent": 14, "third": null, "third_percent": 0, "fourth": null, "fourth_percent": 0, "nitrogen": 55}, "nominal_atomic_percent": {"N": 33.59, "O": 27.48, "Si": 33.48, "Zr": 5.45}, "method": "One cell of this glass, which learned potentials quenched from the melt and DFT then relaxed. One cell's values scatter about the glass's. Springs kept the hot anions from pairing. So fast a quench leaves more disorder than a real glass has, and the composition may really crystallise or unmix. VASP then calculated the cells in r²SCAN+rVV10 at one k-point, without spin. A cell counts as relaxed if no force is over 0.15 eV/Å. A learned potential proposes how the ions follow a strain or a field, and directions in which it slides are pinned. That can leave one cell's modulus a fifth too high. The moduli are Voigt's averages, an upper bound. Neighbours are counted within 1.32 times the cation's usual distance to its three nearest anions, and their means are over the cations. The mean bond length averages each kind of bond's median. The formation energy is from the elements' crystals and molecules, whose runs had their own cutoff and k-meshes, with no correction. The electrons' responses are plain r²SCAN's. The spectrum is of independent electrons on a finer mesh, with the empty bands raised by HSE06's shift. Tauc's line is fitted where α is 30,000 to 200,000 per cm, and no gap is given where it ends well below the cells' lowest transitions. The index is at 633 nm, from ε∞ in a finite field, with that spectrum's dispersion.", "check_against_measurements": {"summary": "Against measurements on dense films and bulk glasses of oxides and oxynitrides, this method's mean error, and its root-mean-square error in a change, were: density 1% low and 5% (45 cases); Young's modulus 18% low and 21% (29 cases); index 1% high and 3% (34 cases); dielectric constant κ 3% low and 37% (76 cases); Tauc gap 13% low and 23% (31 cases, and 1 with no value). Over amorphous materials of all sorts, they were 1% high and 2% for 50 bond lengths, and 1% high and 13% for 53 coordination numbers. No formation energy or thermal conductivity was compared.", "properties": {"density": {"bar": "met", "least_change_taken_as_resolved": "12%"}, "Young's modulus": {"bar": "missed, with an error in a change of 21% (23% among films), against a bar of 11% and 64% for predicting no change", "least_change_taken_as_resolved": "26%"}, "refractive index": {"bar": "missed, with an error in a change of 4.1% among films, against a bar of 3.5% and 19% for predicting no change", "least_change_taken_as_resolved": "7%"}, "dielectric constant κ": {"bar": "missed, with an error in a change of 37% (45% among films), against a bar of 15% and 90% for predicting no change", "least_change_taken_as_resolved": "57%"}, "Tauc gap": {"bar": "missed, with an error in a change of 23%, against a bar of 9% and 39% for predicting no change", "least_change_taken_as_resolved": "26%"}, "mean bond length": {"bar": "missed, with an error in a change of 2.7% among films, against a bar of 2% and 22% for predicting no change", "least_change_taken_as_resolved": "4%"}, "mean coordination number": {"bar": "missed, with an error in a change of 13% (15% among films), against a bar of 10% and 69% for predicting no change", "least_change_taken_as_resolved": "17%"}}}, "atoms_in_the_cell": {"N": 32, "O": 26, "Si": 32, "Zr": 5}, "density_g_per_cm3": 3.276, "youngs_modulus_gpa": 172.982, "mean_coordination": 4.324, "mean_bond_length_angstrom": 1.802, "formation_energy_ev_per_atom": -1.902, "static_dielectric_constant": 9.136, "refractive_index": 1.946, "tauc_gap_ev": 3.652, "bulk_modulus_gpa": 114.069, "shear_modulus_gpa": 69.345, "electronic_dielectric_constant": 3.666, "hse06_gap_between_levels_at_gamma_ev": 3.63, "failures": [], "structure_from_the_learned_potential": {"cubic_cell_side_angstrom": 10.409, "positions_angstrom": {"N": [[5.815, 5.409, 4.313], [4.854, 8.411, 3.477], [6.985, 7.448, 9.929], [5.957, 5.903, 1.334], [1.658, 8.585, 8.791], [1.722, 8.261, 3.574], [8.561, 2.052, 10.272], [4.77, 1.412, 7.468], [0.757, 5.662, 2.211], [8.816, 5.725, 0.483], [1.993, 3.067, 3.329], [9.132, 1.026, 4.932], [3.095, 2.126, 10.356], [9.799, 0.836, 7.784], [7.467, 9.896, 2.855], [0.438, 9.467, 5.954], [3.432, 5.941, 3.085], [5.541, 10.264, 5.38], [7.892, 5.397, 8.142], [1.496, 5.572, 4.598], [6.753, 7.555, 5.185], [5.805, 9.003, 7.574], [3.629, 4.029, 5.397], [5.776, 1.328, 10.304], [3.933, 10.212, 9.052], [0.469, 3.51, 0.64], [1.306, 2.902, 8.334], [0.971, 2.306, 5.629], [0.417, 0.986, 0.068], [3.105, 9.504, 6.444], [9.808, 1.446, 2.582], [8.294, 9.837, 9.972]], "O": [[4.528, 3.67, 2.146], [9.183, 3.175, 7.013], [9.916, 7.209, 4.93], [9.874, 9.368, 3.297], [1.615, 7.232, 6.578], [10.389, 8.36, 0.675], [8.052, 5.95, 3.0], [6.02, 8.996, 1.15], [5.244, 5.821, 8.797], [6.395, 3.607, 9.381], [3.614, 1.498, 4.965], [2.243, 0.472, 2.93], [8.238, 5.094, 5.486], [3.932, 6.799, 5.499], [2.562, 9.204, 0.831], [5.934, 2.621, 4.991], [7.309, 3.57, 1.45], [4.773, 0.457, 2.711], [9.897, 3.75, 3.844], [10.321, 5.416, 6.947], [3.757, 5.813, 0.464], [5.89, 4.274, 6.847], [0.929, 6.136, 9.993], [4.407, 7.974, 9.845], [9.5, 7.463, 8.799], [8.153, 9.481, 6.378]], "Si": [[1.701, 8.799, 7.025], [8.775, 0.285, 3.427], [0.299, 8.58, 4.487], [0.909, 4.382, 3.355], [4.437, 10.039, 7.351], [5.22, 7.111, 4.509], [0.467, 7.659, 9.637], [4.365, 1.468, 9.296], [0.124, 5.219, 0.664], [0.551, 6.321, 5.832], [3.221, 5.523, 4.767], [5.223, 6.568, 10.254], [3.081, 8.94, 9.751], [5.371, 4.108, 5.345], [0.212, 2.367, 7.264], [1.875, 6.665, 3.032], [5.815, 9.597, 2.641], [6.306, 4.765, 8.289], [10.254, 2.182, 4.25], [1.463, 2.467, 9.887], [6.619, 9.057, 6.083], [4.422, 5.259, 1.831], [5.143, 1.444, 5.791], [9.842, 2.178, 0.992], [7.499, 5.214, 1.589], [8.857, 4.735, 6.928], [7.414, 6.061, 4.524], [6.949, 2.582, 0.094], [8.277, 6.505, 9.356], [9.448, 0.014, 6.338], [9.311, 0.698, 9.447], [2.514, 2.739, 4.957]], "Zr": [[6.141, 9.514, 9.543], [8.153, 8.517, 1.041], [0.984, 9.96, 1.719], [3.484, 9.763, 4.297], [3.578, 1.984, 1.993]]}}, "structure_relaxed_by_dft": {"cubic_cell_side_angstrom": 10.399, "positions_angstrom": {"N": [[5.817, 5.396, 4.309], [4.839, 8.41, 3.462], [6.964, 7.438, 9.916], [5.954, 5.899, 1.325], [1.65, 8.6, 8.785], [1.72, 8.263, 3.569], [8.538, 2.05, 10.26], [4.767, 1.42, 7.467], [0.766, 5.663, 2.206], [8.812, 5.741, 0.481], [2.025, 3.071, 3.311], [9.099, 1.019, 4.939], [3.093, 2.138, 10.343], [9.779, 0.834, 7.779], [7.471, 9.856, 2.83], [0.441, 9.469, 5.951], [3.442, 5.941, 3.099], [5.542, 10.249, 5.392], [7.876, 5.394, 8.126], [1.495, 5.56, 4.598], [6.746, 7.554, 5.152], [5.808, 8.989, 7.569], [3.631, 4.017, 5.394], [5.756, 1.338, 10.313], [3.938, 10.203, 9.047], [0.464, 3.516, 0.642], [1.307, 2.888, 8.321], [0.958, 2.306, 5.608], [0.41, 0.995, 0.069], [3.107, 9.496, 6.431], [9.783, 1.451, 2.584], [8.293, 9.819, 9.974]], "O": [[4.548, 3.666, 2.142], [9.165, 3.163, 7.001], [9.908, 7.201, 4.921], [9.866, 9.369, 3.306], [1.607, 7.233, 6.569], [10.381, 8.363, 0.685], [8.051, 5.958, 2.997], [6.005, 8.979, 1.144], [5.222, 5.811, 8.777], [6.382, 3.613, 9.383], [3.614, 1.489, 4.97], [2.24, 0.475, 2.936], [8.236, 5.084, 5.473], [3.943, 6.795, 5.507], [2.569, 9.203, 0.841], [5.938, 2.605, 4.973], [7.325, 3.575, 1.462], [4.789, 0.47, 2.716], [9.892, 3.753, 3.819], [10.314, 5.402, 6.949], [3.744, 5.801, 0.476], [5.901, 4.24, 6.835], [0.935, 6.145, 9.981], [4.388, 7.954, 9.833], [9.488, 7.46, 8.785], [8.165, 9.429, 6.368]], "Si": [[1.703, 8.799, 7.018], [8.755, 0.282, 3.427], [0.303, 8.575, 4.491], [0.926, 4.367, 3.336], [4.442, 10.028, 7.339], [5.208, 7.099, 4.48], [0.464, 7.668, 9.629], [4.357, 1.472, 9.286], [0.131, 5.228, 0.664], [0.55, 6.307, 5.83], [3.218, 5.519, 4.785], [5.202, 6.552, 10.239], [3.079, 8.936, 9.745], [5.374, 4.092, 5.331], [0.209, 2.358, 7.252], [1.881, 6.666, 3.033], [5.81, 9.586, 2.635], [6.291, 4.758, 8.276], [10.203, 2.181, 4.256], [1.459, 2.465, 9.878], [6.62, 9.032, 6.084], [4.426, 5.258, 1.845], [5.147, 1.439, 5.793], [9.817, 2.184, 0.99], [7.497, 5.222, 1.588], [8.846, 4.725, 6.919], [7.41, 6.06, 4.522], [6.935, 2.585, 0.105], [8.262, 6.504, 9.336], [9.433, 0.006, 6.339], [9.294, 0.695, 9.443], [2.512, 2.73, 4.943]], "Zr": [[6.138, 9.491, 9.538], [8.143, 8.483, 1.054], [0.981, 9.958, 1.726], [3.476, 9.763, 4.291], [3.589, 1.988, 1.983]]}}, "run_times": ["melt and quench on the learned potential PET-MAD-S 1.6 (with VASP's single points, to correct its pressure), 6 runs (95 to 103 atoms): 3,939 to 8,900 s each on 4 vCPUs (AMD EPYC).", "r²SCAN+rVV10 relaxation in VASP, 6 runs (95 to 103 atoms): 212 to 352 s each on 16 vCPUs (AMD EPYC, Intel Xeon).", "r²SCAN response to a field in VASP, 4 runs (95 to 103 atoms): 638 to 1,887 s each on 16 vCPUs (AMD EPYC, Intel Xeon).", "r²SCAN+rVV10 force constants in VASP, 4 runs (95 to 103 atoms): 475 to 745 s each on 16 vCPUs (AMD EPYC).", "r²SCAN+rVV10 elastic constants in VASP, 6 runs (95 to 103 atoms): 523 to 761 s each on 16 vCPUs (AMD EPYC, Intel Xeon).", "HSE06 levels in VASP, 4 runs (95 to 103 atoms): 123 to 251 s each on 16 vCPUs (AMD EPYC).", "r²SCAN optical spectrum in VASP, 4 runs (95 to 103 atoms): 387 to 745 s each on 16 vCPUs (AMD EPYC, Intel Xeon)."]}